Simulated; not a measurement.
{"formula": "Ca2GeO4", "space_group": "Pnma", "property": "band gap under pressure", "method": {"name": "r²SCAN, from cells of slightly less and more volume with the shape and atoms relaxed, at 0 K", "program": "dft", "known_error": "In our tests of r²SCAN on nine mostly stiff crystals without moments, the gap's dE/d ln V was on average 1.0 eV from the measured one and its dE/dP 7 meV per GPa, though a soft crystal's error per GPa can be many times that."}, "notes": ["The remaining notes are on the crystal's structure and ground state.", "The gap in r²SCAN is typically 20 to 30% too narrow, by our tests."], "caution": "The crystal's structure or ground state is in some doubt; see the notes after the results.", "structure": {"cell": {"a": 11.388, "b": 6.777, "c": 5.238}, "sites": [["Ca", "4a", 0, 0, 0], ["Ca", "4c", 0.2204, 0.25, 0.4923], ["Ge", "4c", 0.4039, 0.25, 0.9303], ["O", "4c", 0.0462, 0.25, 0.7125], ["O", "4c", 0.4072, 0.25, 0.2633], ["O", "8d", 0.1637, 0.5438, 0.2837]], "relaxed_in": "r²SCAN", "starting_structure": "a measured one from the Crystallography Open Database"}, "values": {"gap_slope_with_pressure_meV_per_GPa": 37.5, "gap_slope_with_log_volume_eV": -3.44, "least_direct_gap_slope_with_log_volume_eV": -3.29, "hydrostatic_bulk_modulus_GPa": 91.7}, "ground_state": {"method": "r²SCAN", "program": "dft", "energy_above_hull_meV_per_atom": 0, "band_gap_eV": 4.32, "magnetic_order": "none"}, "notes_on_the_results": {"notes": ["With 2% less and more volume (steps of 0.02 in ln V), and the shape and atoms relaxed, the pressure changes by +1.92 and −1.75 GPa, which is a bulk modulus of 91.7 GPa. Each 1% of volume changes a by 0.46%, b by 0.33% and c by 0.21%.", "The r²SCAN gap changes by +69 meV when squeezed and by −69 meV when stretched, so dE/d ln V is −3.44 eV and dE/dP is 37.5 meV per GPa.", "The least direct gap changes by +66 meV when squeezed and by −66 meV when stretched, so its dE/d ln V is −3.29 eV and its dE/dP is 35.9 meV per GPa.", "The remaining notes are on the crystal's structure and ground state.", "Learned potentials relaxed some other structures of this formula and put them higher, and DFT didn't calculate them, so one may still be lower."]}, "run_times": {"this_property": ["r²SCAN relaxation in a fixed cell, 6 runs (28 atoms, 108 k-points): from 31 s to 98 s (both of those: 5 steps) on 16 vCPUs (AMD EPYC), summing to 5.6 min.", "r²SCAN single point with band energies, 3 runs (28 atoms, 24 k-points, bands at 28 k-points): 16 to 19 s each on 16 vCPUs (AMD EPYC), summing to 51 s.", "Together these used 1.7 vCPU-hours."]}}